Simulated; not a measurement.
{"formula": "Y8AuTe4Se3", "space_group": "R-3m", "property": "orbital make-up of the electronic states", "method": {"name": "r²SCAN+rVV10, with Löwdin's projections of the states", "program": "our DFT code", "known_error": "In our tests on 61 crystals, our DFT code and VASP agreed within 0.05 eV on a centre and 1 point on a share nine times in ten, but another choice of orbitals often changes a share by 10 to 60% of itself, and typically moves a centre by 0.1 eV, or by 0.3 for an early metal's d and 0.7 for a metal's p."}, "notes": ["Our DFT code projects the states on free atoms' orbitals, made orthogonal by Löwdin's method, and our own script averages over energy, so counts and shares are approximate.", "A shell's centre is the mean energy of the middle 80% of its filled states, over all its element's atoms, and its marks are the means around their 10% and 90% points. Its count includes its share of the bonds, so a formally empty shell has one too.", "Energies are from the Fermi level, and states are counted down to −12 eV, or −17 for Y 4d, Te 5s, Te 5p and Se 4p. A shell may have gaps between its marks, so its centre is a mean and needn't be a level. Weight in a distant band can pull a mark far out, and the centre too.", "Densities of states are of both spins, and are converged to about 5%, except beside narrow peaks and in dips. Those at the Fermi level are averaged over about 0.1 eV, so beside a steep edge they take in its tail.", "The rest of the states lies in shells that aren't named, such as most elements' outer s, or in no orbital, as between the atoms. Most metals' empty p shells aren't projected on, so their neighbours' counts and shares take in part of that weight.", "The d shell of Y is wide enough to take in part of the neighbours' states, so its weight in the filled states and at the Fermi level can be too high.", "These states are calculated without spin–orbit coupling, which would split Au 5d, Se 4p and Te 5p."], "structure": {"cell": {"a": 8.407, "c": 21.015}, "sites": [["Y", "6c", 0, 0, 0.259], ["Y", "18h", 0.1617, 0.8383, 0.0739], ["Au", "3a", 0, 0, 0], ["Te", "3b", 0, 0, 0.5], ["Te", "9d", 0.5, 0, 0.5], ["Se", "9e", 0.5, 0, 0]], "relaxed_in": "r²SCAN+rVV10", "starting_structure": "a calculated one from the Alexandria database"}, "values": {"filled_shells": {"Y 4d": {"electrons_per_atom": 2.2, "centre_eV": -3.18, "lower_mark_eV": null, "upper_mark_eV": -0.4}, "Au 5d": {"electrons_per_atom": 9.4, "centre_eV": -5.46, "lower_mark_eV": -5.7, "upper_mark_eV": -4.9}, "Te 5s": {"electrons_per_atom": 1.6, "centre_eV": -12.68, "lower_mark_eV": -13.0, "upper_mark_eV": -12.2}, "Te 5p": {"electrons_per_atom": 4.6, "centre_eV": -4.27, "lower_mark_eV": -5.7, "upper_mark_eV": -3.2}, "Se 4p": {"electrons_per_atom": 4.6, "centre_eV": -5.12, "lower_mark_eV": -6.1, "upper_mark_eV": -4.0}}, "states_at_the_fermi_level_per_eV_per_atom": 0.52, "mean_states_per_eV_per_atom_in_ranges_from_the_fermi_level": {"−1.5 to 0 eV": 0.38, "−0.3 to 0 eV": 0.37, "0 to 0.3 eV": 0.45, "0 to 1.5 eV": 0.61}, "shares_at_the_fermi_level_percent": {"Y 4d": 79, "Te 5p": 6, "Se 4p": 2, "Au 5d": 1, "the rest": 12}, "states_at_the_fermi_level_per_eV_per_atom_of_its_element": {"Y 4d": 0.82, "Au 5d": 0.062, "Te 5s": 0.004, "Te 5p": 0.13, "Se 4p": 0.055}}, "ground_state": {"method": "r²SCAN+rVV10", "program": "our DFT code", "energy_above_hull_meV_per_atom": 19, "magnetic_order": "none"}, "notes_on_the_results": {"notes": ["Part of Y 4d lies far down, among the s bands, which pull its lower mark down to −8.7 eV, so that isn't given as a value.", "Within 1.5 eV of the Fermi level the density of states, per eV and atom and averaged over about 0.1 eV, is highest (0.89) at the upper end of that range. Unaveraged, it is under 0.002, as in a gap or a very light band, from about −2.64 to −1.34 eV."]}, "run_times": {"this_property": ["Our DFT code, r²SCAN+rVV10 single point with density of states (16 atoms, 5×5×5 k-mesh, 10×10×10 k-mesh for the density of states): 74 s on 16 vCPUs (Intel Xeon)."]}}